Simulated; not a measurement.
{"formula": "CaZnGe", "space_group": "Pnma", "property": "electric field gradients and quadrupole couplings", "method": {"name": "r²SCAN", "program": "dft", "known_error": "In our tests on 74 crystals, 83 quadrupole couplings of various elements lay typically 10% from the measured ones, and within 25% four times in five, though small ones can be far off."}, "notes": ["The gradients are for atoms at rest. Vzz is the tensor's principal value of largest size. A coupling is the size of eQVzz/h, for the isotope's tabulated quadrupole moment Q (Stone, IAEA, INDC(NDS)-0833, 2021)."], "caution": "Some of these results are doubtful; see the notes after them.", "values": {"sites": {"Ca": {"Vzz_1e21_V_per_m2": 0.67, "asymmetry": 0.52, "isotope": "43Ca", "quadrupole_coupling_size_MHz": 0.658, "highest_NQR_line_MHz": 0.137}, "Zn": {"Vzz_1e21_V_per_m2": 3.3, "asymmetry": 0.01, "Vzz_axis": "towards a neighbouring Ge", "isotope": "67Zn", "quadrupole_coupling_size_MHz": 9.75, "highest_NQR_line_MHz": 2.92}, "Ge": {"Vzz_1e21_V_per_m2": -4.11, "asymmetry": 0.99, "isotope": "73Ge", "quadrupole_coupling_size_MHz": 19.5, "highest_NQR_line_MHz": 2.98}}}, "structure": {"cell": {"a": 7.351, "b": 4.36, "c": 7.607}, "sites": [["Ca", "4c", 0.0038, 0.25, 0.2035], ["Zn", "4c", 0.1725, 0.25, 0.5789], ["Ge", "4c", 0.2864, 0.25, 0.9048]], "relaxed_in": "r²SCAN", "starting_structure": "a calculated one from the Open Quantum Materials Database"}, "ground_state": {"method": "r²SCAN", "program": "dft", "energy_above_hull_meV_per_atom": 29, "magnetic_order": "none"}, "notes_on_the_results": {"notes": ["Among the atoms of Zn, Vzz lies along 2 different directions.", "At Ca and Ge, a coarser mesh of k-points may change the gradient by up to a quarter, or by 0.04 × 10²¹ V/m² where it is small.", "Where the asymmetry is near 1, Vzz's sign and axis say little.", "The remaining notes are on the crystal's structure and ground state.", "The crystal lies 29 meV per atom above another structure of this formula, one from the Materials Project in space group P6_3/mmc."]}, "run_times": {"this_property": ["r²SCAN single point with electric field gradients (12 atoms, 720 k-points): 25 s on 16 vCPUs (Intel Xeon).", "r²SCAN single point with electric field gradients (12 atoms, 360 k-points): 43 s on 4 vCPUs (Intel Xeon).", "Together these used 9.5 vCPU-minutes."]}}